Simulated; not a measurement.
{"formula": "Li3IBr2", "space_group": "Cc", "property": "relaxed structure and formation energy", "method": {"name": "r²SCAN+rVV10", "program": "dft"}, "notes": ["A learned potential took the relaxation's first steps, and DFT finished it. No distortion of lower symmetry was looked for, except any that an order of spins or orbitals brings, so the crystal may be unstable against one.", "The values with spin–orbit coupling rest on a further run, with no atom moved. All the others leave it out.", "The hull is built from a list of measured and predicted phases of these elements, in the same method. Most of those were relaxed by a learned potential and then loosely by DFT, which in a few left the potential's cell as it was.", "A label such as Li1 counts that element's sites, in the structure's order.", "The formation energy is relative to bcc Li, solid I₂ and solid Br₂.", "Our list of phases has no other structure of this formula, so none was compared.", "The gap of a halide in r²SCAN+rVV10 is typically 25 to 35% too narrow, by our tests.", "With spin–orbit coupling a gap in r²SCAN+rVV10 is usually too narrow, so it needn't be nearer the real one than the gap without."], "structure": {"cell": {"a": 7.338, "b": 12.695, "c": 7.328, "beta": 109.45}, "sites": [["Li", "4a", 0, 0.0827, 0], ["Li", "4a", 0.031, 0.2367, 0.502], ["Li", "4a", 0.0356, 0.405, 0.0261], ["I", "4a", 0.3963, 0.0871, 0.1322], ["Br", "4a", 0.3962, 0.2541, 0.6353], ["Br", "4a", 0.3974, 0.418, 0.1345]], "relaxed_in": "r²SCAN+rVV10", "before_relaxation": {"source": "a calculated one from the Alexandria database", "space_group": "Cc", "cell": {"a": 7.46, "b": 12.932, "c": 7.418, "beta": 109.25}, "sites": [["Li", "4a", 0, 0.0823, 0], ["Li", "4a", 0.0301, 0.2381, 0.5026], ["Li", "4a", 0.0352, 0.4051, 0.0244], ["I", "4a", 0.3951, 0.0856, 0.1296], ["Br", "4a", 0.3957, 0.2538, 0.6337], ["Br", "4a", 0.3962, 0.4175, 0.1329]]}}, "values": {"formation_energy_eV_per_atom": -1.596, "energy_above_hull_meV_per_atom": 17, "cohesive_energy_eV_per_atom": 3.14, "band_gap_eV": 5.03, "gap_is_direct": true, "least_direct_gap_eV": 5.03, "density_g_per_cm3": 3.17, "volume_Å3_per_atom": 26.82, "magnetic_order": "none", "formation_energy_with_spin_orbit_eV_per_atom": -1.589, "band_gap_with_spin_orbit_eV": 4.81, "least_direct_gap_with_spin_orbit_eV": 4.81, "dimensions_of_bonding": 3, "is_polar": true, "nearest_neighbours_Å": {"Li–Br": 2.51, "Li–I": 2.72}, "neighbours": {"Li1": "3 Br (1 at 2.52 and 2 at 2.53 Å) and 1 I at 2.74 Å [LiBr₃I tetrahedron, angles 106 to 113°]", "Li2": "3 Br (1 at 2.53 and 2 at 2.54 Å) and 1 I at 2.74 Å [LiBr₃I tetrahedron, angles 105 to 114°]", "Li3": "2 Br at 2.51 Å and 2 I at 2.72 and 2.74 Å [LiBr₂I₂ tetrahedron, angles 103 to 117°]", "I": "4 Li (1 at 2.72 and 3 at 2.74 Å)", "Br1": "4 Li (1 at 2.51, 1 at 2.52 and 2 at 2.54 Å)", "Br2": "4 Li (1 at 2.51 and 3 at 2.53 Å)"}, "shortest_distances_of_other_pairs_Å": {"Li–Li": 3.98}, "lowest_mixture_of_other_formulas": [{"formula": "LiBr", "space_group": "Fm-3m", "share_of_atoms": 0.667, "formation_energy_eV_per_atom": -1.736, "structure_is_from": "the Materials Project"}, {"formula": "LiI", "space_group": "Fm-3m", "share_of_atoms": 0.333, "formation_energy_eV_per_atom": -1.365, "structure_is_from": "the Materials Project"}], "energy_above_that_mixture_meV_per_atom": 17}, "notes_on_the_results": {"notes": ["Through their 1 I and 3 Br, Li1 and Li2 each share corners with 12 Li (Li–Br/I–Li 104 to 114°). Through its 2 I and 2 Br, Li3 shares corners with 12 Li (Li–Br/I–Li 104 to 112°).", "The relaxed crystal is itself among the listed phases, one from Alexandria.", "No moments survive from a start with parallel spins.", "The band gap is direct, at Γ."], "on_the_method": {"known_error": "On compounds with a large volume per atom in our tests, it missed measured formation enthalpies by 0.06 eV per atom and volumes by 1.7% on average. Its competing phases and elements may have used any of our builds. Put on one zero, their energies agreed within 0.13 meV per atom in nine of ten, but about one magnetic run in fifty ended in another state."}}, "run_times": {"relaxation_and_ground_state": ["The learned potential PET-MAD, first guess at the structure, which DFT may not use (12 atoms): 22 s on 4 vCPUs (AMD EPYC).", "r²SCAN+rVV10 single point, 2 runs (12 atoms, 3×3×3 k-mesh): 22 s (spin-polarised) and 25 s on 4 vCPUs (Intel Xeon).", "r²SCAN+rVV10 single point (12 atoms, 5×5×5 k-mesh): 9 s on 16 vCPUs (Intel Xeon).", "r²SCAN+rVV10 relaxation (12 atoms, 3×3×3 k-mesh, 4 steps): 14 s on 16 vCPUs (Intel Xeon).", "r²SCAN+rVV10 single point with band energies (12 atoms, 30 k-points, bands at 83 k-points): 14 s on 16 vCPUs (Intel Xeon).", "r²SCAN+rVV10 single point with band energies (12 atoms, 30 k-points, bands at 18 k-points): 14 s on 4 vCPUs (Intel Xeon).", "r²SCAN+rVV10+SOC single point with band energies, 2 runs (12 atoms, 3×3×3 k-mesh): 14 s (bands at 9 k-points) and 19 s (with a search for the band edges over many further k-points) on 16 vCPUs (Intel Xeon).", "Together these used 24 vCPU-minutes."]}}